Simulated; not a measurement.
{"formula": "Nb8RhSi2Sb4", "space_group": "I-42m", "property": "Mössbauer parameters", "of": {"nucleus": "121Sb"}, "method": {"name": "r²SCAN", "program": "dft", "known_error": "In our tests its isomer shifts missed 16 measured ones by 0.5 mm/s on average, and its quadrupole couplings missed 83 measured ones of various elements, three of them Sb's, by 10% in the median."}, "notes": ["The parameters are for atoms at rest. Velocities are for the γ ray of 37.13 keV. The coupling is eQVzz, for the ground level's tabulated quadrupole moment Q of −543 mb (Stone, IAEA, INDC(NDS)-0833, 2021).", "The isomer shift is against InSb, from the density at the nucleus by a straight line that is fitted to the measured shifts of 16 sites. In our tests that line put InSb itself at +0.47 mm/s, and not at zero. How well it ranks similar crystals hasn't been tested.", "Spin–orbit coupling is left out, which can move the gradients at and beside Sb. In our tests it moved some heavy elements' by next to nothing, and Bi's in Bi₂Se₃ by over half."], "structure": {"cell": {"a": 10.441, "c": 4.99}, "sites": [["Nb", "16j", 0.0823, 0.2935, 0.2432], ["Rh", "2a", 0, 0, 0], ["Si", "4c", 0, 0.5, 0], ["Sb", "8i", 0.1484, 0.1484, 0.7234]], "relaxed_in": "r²SCAN", "starting_structure": "a calculated one, made by putting other elements into a structure from the Materials Project or the Crystallography Open Database and relaxing it with the learned potential PET-OMat"}, "values": {"sites": {"Sb": {"isomer_shift_mm_per_s": 2.38, "quadrupole_coupling_mm_per_s": -2.97, "Vzz_1e21_V_per_m2": 6.78, "asymmetry": 0.44, "Vzz_axis": "at 77° to its shortest bond (to Rh)"}}}, "ground_state": {"method": "r²SCAN", "program": "dft", "energy_above_hull_meV_per_atom": 18, "magnetic_order": "none"}, "notes_on_the_results": {"notes": ["By Löwdin's projections, Sb's valence shell holds 1.42 s and 3.51 p electrons, of which the p orbital along the axis of Vzz holds 1.16 electrons, and the two across it 1.18 each on average. These counts move charge from anions to cations, so they compare only between sites with like neighbours, and to about 0.03 electron. In our tests an imbalance of under 0.2 electron followed the gradient poorly. In a few test crystals an s electron was worth about −19 mm/s of shift, and a p electron +1."]}, "run_times": {"this_property": ["r²SCAN single point with electric field gradients (15 atoms, 648 k-points): 13 s on 16 vCPUs (AMD EPYC).", "r²SCAN single point with electric field gradients (15 atoms, 320 k-points): 62 s on 4 vCPUs (Intel Xeon).", "r²SCAN single point (15 atoms, 320 k-points): 89 s on 4 vCPUs (Intel Xeon).", "Together these used 14 vCPU-minutes."]}}